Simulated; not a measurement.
{"formula": "Al2W3O12", "space_group": "Pbcn", "property": "the elastic constants, and the bulk, shear and Young's moduli", "method": {"name": "small strains, starting from the crystal as relaxed in revPBE", "program": "our DFT code", "run_in": "revPBE", "as_run": ["Our DFT code strained the relaxed crystal, in revPBE."], "in_general": "The cell is strained slightly along each independent direction, its atoms are relaxed, and the elastic constants are read from the stresses, in the ground state's own method and magnetic order. The moduli are Hill's means for a dense polycrystal at 0 K. They say how a perfect crystal gives at first, and nothing of when it yields or breaks. Our DFT code, VASP or ABINIT gives the forces and stresses, and our own scripts fit the constants to them. Outside our DFT code they also relax the atoms, and they correct VASP's stress for its cutoff."}, "notes": ["Our DFT code strained the relaxed crystal, in revPBE."], "structure": {"cell": {"a": 12.965, "b": 9.239, "c": 9.316}, "sites": [["Al", "8d", 0.1177, 0.2502, 0.0316], ["W", "4c", 0, 0.5275, 0.25], ["W", "8d", 0.1442, 0.1088, 0.3866], ["O", "8d", 0.024, 0.1861, 0.4393], ["O", "8d", 0.0706, 0.3607, 0.8713], ["O", "8d", 0.0891, 0.4154, 0.1542], ["O", "8d", 0.1397, 0.0827, 0.9142], ["O", "8d", 0.1616, 0.1444, 0.1991], ["O", "8d", 0.2455, 0.1866, 0.4921]], "relaxed_in": "revPBE", "starting_structure": "a calculated one from the Materials Project"}, "values": {"bulk_modulus_in_GPa": 69, "shear_modulus_in_GPa": 40, "Young's_modulus_in_GPa": 100}, "notes_on_the_results": {"notes": ["Elastic constants in GPa (atoms relaxed under strains of about 1%, x along a and y in the plane of a and b): C₁₁ = 101, C₁₂ = 32.7, C₁₃ = 37.1, C₂₂ = 141, C₂₃ = 57.9, C₃₃ = 136, C₄₄ = 47.2, C₅₅ = 33.0, C₆₆ = 36.8.", "A polycrystal, by Hill's mean: bulk modulus 68.7 GPa, shear modulus 39.6 GPa, Young's modulus 99.6 GPa, Poisson's ratio 0.26."]}, "run_times": {"this_calculation": ["Our DFT code, revPBE relaxation in a fixed cell for the elastic constants, 7 runs (68 atoms, 24 k-points): from 21 s (3 steps) to 91 s (6 steps) on 16 vCPUs, summing to 6.0 min."]}}